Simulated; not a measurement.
{"formula": "Na2CeVO4", "space_group": "P2/m", "property": "band gap", "method": {"name": "HSE06, without phonons or spin–orbit coupling", "program": "dft", "known_error": "In our tests on seven magnetic oxides of Ti or V, HSE06's gap was 0.9 to 2.2 eV wider than the measured one."}, "notes": ["Whether the gap is direct is judged in the zone of the magnetic cell, which is twice as large as the crystal's primitive cell and folds its bands.", "HSE06 can hold up moments and open a false gap in a compound that is really a metal, as many with one d electron or a mixed valence are.", "The remaining notes are on the crystal's structure and ground state.", "r²SCAN+U can choose the wrong magnetic order, or give one to a crystal that really has none."], "caution": "The crystal's structure or ground state is in some doubt; see the notes after the results.", "values": {"band_gap_eV": 1.82, "gap_type": "direct", "least_direct_gap_eV": 1.82, "sizes_of_the_largest_moments_within_atomic_spheres_μB": {"V": 2.14}}, "structure": {"cell": {"a": 5.5, "b": 3.387, "c": 5.792, "beta": 108.42}, "sites": [["Na", "1a", 0, 0, 0], ["Na", "1e", 0.5, 0.5, 0], ["Ce", "1f", 0, 0.5, 0.5], ["V", "1g", 0.5, 0, 0.5], ["O", "2m", 0.2474, 0, 0.7196], ["O", "2n", 0.2746, 0.5, 0.2898]], "relaxed_in": "r²SCAN+U (U = 1 eV on Ce and 1 eV on V)", "starting_structure": "a calculated one from the Alexandria database"}, "ground_state": {"method": "r²SCAN+U", "program": "dft", "energy_above_hull_meV_per_atom": 108, "band_gap_eV": 0.83, "magnetic_order": "antiferromagnetic", "kind_of_order_is_decided_in_this_method": false}, "notes_on_the_results": {"notes": ["The remaining notes are on the crystal's structure and ground state.", "The magnetic order is undecided, since the lowest states are too close to rank with confidence.", "The gap depends on the order: in r²SCAN+U and on the same k-points, another state, with a net moment of 3.0 μB per formula unit, has a gap that is 0.40 eV narrower."]}, "run_times": {"this_property": ["HSE06 single point with band energies (16 atoms, 36 k-points, bands at 4 k-points, spin-polarised): 2.8 min on 16 vCPUs (Intel Xeon)."]}}